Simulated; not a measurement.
{"formula": "NbCoRh", "space_group": "Ima2", "property": "orbital make-up of the electronic states", "method": {"name": "r²SCAN, with Löwdin's projections of the states", "program": "our DFT code", "known_error": "In our tests on 61 crystals, our DFT code and VASP agreed within 0.05 eV on a centre and 1 point on a share nine times in ten, but another choice of orbitals often changes a share by 10 to 60% of itself, and typically moves a centre by 0.1 eV, or by 0.3 for an early metal's d and 0.7 for a metal's p."}, "notes": ["Our DFT code projects the states on free atoms' orbitals, made orthogonal by Löwdin's method, and our own script averages over energy, so counts and shares are approximate.", "A shell's centre is the mean energy of the middle 80% of its filled states, over all its element's atoms, and its marks are the means around their 10% and 90% points. Its count includes its share of the bonds, so a formally empty shell has one too.", "Energies are from the Fermi level, and states are counted down to −12 eV, or −17 for Nb 4d. A shell may have gaps between its marks, so its centre is a mean and needn't be a level. Weight in a distant band can pull a mark far out, and the centre too.", "Densities of states are of both spins, and are converged to about 5%, except beside narrow peaks and in dips. Those at the Fermi level are averaged over about 0.1 eV, so beside a steep edge they take in its tail.", "The rest of the states lies in shells that aren't named, such as most elements' outer s, or in no orbital, as between the atoms. Most metals' empty p shells aren't projected on, so their neighbours' counts and shares take in part of that weight.", "The remaining notes are on the crystal's structure and ground state.", "r²SCAN puts the magnetic metals Cr, Fe and Co too low in energy beside many of their compounds, so one that has been made can seem unstable, most of all where that element is among its competing phases.", "r²SCAN can give a metal moments that are too large, or that the real one lacks, and can choose the wrong order."], "structure": {"cell": {"a": 4.718, "b": 6.023, "c": 5.95}, "sites": [["Nb", "4b", 0.25, 0.1614, 0], ["Co", "4a", 0, 0, 0.342], ["Rh", "4b", 0.25, 0.6476, 0.2027]], "relaxed_in": "r²SCAN", "starting_structure": "a calculated one from the Alexandria database"}, "values": {"filled_shells": {"Nb 4d": {"electrons_per_atom": 4.2, "centre_eV": -2.79, "lower_mark_eV": -4.9, "upper_mark_eV": -0.6}, "Co 3d": {"electrons_per_atom": 7.7, "centre_eV": -2.52, "lower_mark_eV": -4.4, "upper_mark_eV": -0.7}, "Rh 4d": {"electrons_per_atom": 8.2, "centre_eV": -2.88, "lower_mark_eV": -4.7, "upper_mark_eV": -0.9}}, "states_at_the_fermi_level_per_eV_per_atom": 0.59, "mean_states_per_eV_per_atom_in_ranges_from_the_fermi_level": {"−1.5 to 0 eV": 1.15, "−0.3 to 0 eV": 0.86, "0 to 0.3 eV": 0.66, "0 to 1.5 eV": 0.83}, "shares_at_the_fermi_level_percent": {"Co 3d": 37, "Nb 4d": 27, "Rh 4d": 23, "the rest": 13}, "states_at_the_fermi_level_per_eV_per_atom_of_its_element": {"Nb 4d": 0.48, "Co 3d": 0.65, "Rh 4d": 0.41}}, "ground_state": {"method": "r²SCAN", "program": "our DFT code", "energy_above_hull_meV_per_atom": 60, "magnetic_order": "antiferromagnetic"}, "notes_on_the_results": {"notes": ["Within 1.5 eV of the Fermi level the density of states, per eV and atom and averaged over about 0.1 eV, is highest (1.61) at −1.35 eV. Within 1.5 eV of the Fermi level it is lowest (0.56) at +0.45 eV."]}, "run_times": {"this_property": ["Our DFT code, r²SCAN single point with density of states (12 atoms, 288 k-points, 1,694-point k-mesh for the density of states, spin-polarised): 2.4 min on 16 vCPUs (AMD EPYC)."]}}